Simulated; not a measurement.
{"step": "H2* → 2 H*", "covered_by": "Al(CH3)*, 7 in the cell, or 7.5 a nm²", "face": "NiAl(110)", "about": "Part of a network of reactions for the thermal atomic layer deposition of NiAl on itself. The slab was cut from the crystal at rev-vdW-DF2's lattice (a = 2.881 Å), and is 6.2 Å thick, with its lowest 50% of atoms held and Al and Ni outermost. In rev-vdW-DF2 it had the lowest surface energy of 8 endings of 5 low-index faces that aren't polar, each in its smallest cell, at chemical potentials midway between those of the film's equilibria with its two neighbouring solids. In rev-vdW-DF2's tests of this slab with Cl, CO and an adatom, a finer k-mesh than the energies' moved an energy of adsorption by up to 0.02 eV (1.2%), a wider cell (where the site was the same) by 0.01 eV (1.1%), and more held layers by 0.04 eV (2.9%), where the percentages are of those energies' mean size.", "method": "Plane-wave PAW DFT in our DFT code. rev-vdW-DF2 made the structures and vibrations, from starts that learned potentials proposed, and r²SCAN+rVV10, optB88-vdW and RPBE are single points on those structures. optB88-vdW is close kin to rev-vdW-DF2, so their agreement shows little. RPBE has no dispersion, so it binds large fragments too weakly, to the slab and to each other. A star marks what is adsorbed. Energies are electronic, with no zero-point energy unless they say so. PET-MAD ran with D3 dispersion. The slab is Al32Ni32, with its lowest 32 atoms held, in a cell of 0.94 nm² by 25 Å, with a dipole correction. Its k-mesh is 2×2 shifted for structures and 3×3 for energies, which are extrapolated from a Gaussian smearing of 0.2 eV. Each energy had a search for lower electronic states. rev-vdW-DF2's also tested for a magnet, and the other methods have spin only where it found one. In a bond or a structure the slab's atoms are marked (s) and the layer's (l), and z is from the slab's highest atom under the layer alone. Atoms count as bonded within 1.22 times the sum of their covalent radii plus 0.1 Å, and hollows of different stacking aren't told apart. Wavenumbers are with the slab held still, so by the reduced mass the stretch of a bond to one of its atoms is too low, by up to about half where that atom is much the lighter. The layer is held still too, so the stretch of a heavy atom's bond to one of its light atoms can be several times too low. The layer's copies are spectators, and whatever the equation names is added to them. Every structure has that same count, which stay whole on the slab but are arranged anew, and its energy is taken against the layer alone, as its own search arranged it, which needn't be the lowest way. What is added can squeeze the spectators into the rest of a small cell, which can cost more than on a wide face at this coverage. Only a metal atom that is added, bare or in a complex, may bond to spectators, and not if one of its ligands is their like. Any other bond to one counts as another species, and so as another step. Whether such a layer would form, or last at a process's temperature, isn't tested here. Each reactant and product is at its lowest found, in a cell of its own with the whole layer. But H2* was sought by landing the free molecule, so a lower form may lie behind a barrier. A path may pass through such a form, and the values still count from the given one.", "the_layer_alone_in_rev-vdW-DF2": {"copies_by_their_bonds": {"Al to 2 Al and 2 Ni": 7}, "contacts_of_bonding_length_between_copies": {"Al–Al": 6}}, "search": "The learned potential PET-MAD began 36 scans and 80 guesses with the bonds half made, tried tops in 256 further arrangements of the spectators, and refined the lowest. DFT tried 3 of its lowest paths, and a lower one may exist. Moves between sites, of the spectators too, are taken to be faster than the step.", "known_errors": ["Against 15 barriers of small molecules on Ru, Rh, Ir and NiAl, derived from measurements (three are those of functionals that match molecular beams, one of them RPBE), the mean absolute error was 0.41 eV (46% of the mean size) in rev-vdW-DF2, 0.50 (55%) in r²SCAN+rVV10, 0.35 (39%) in optB88-vdW and 0.16 (18%) in RPBE. On average rev-vdW-DF2 put the 7 from the gas 0.56 eV (77%) too low, the 5 splittings on the surface 0.29 eV (31%) too low and the 3 recombinations 0.28 eV (22%) too high. In rev-vdW-DF2, 29 differences between them of over 0.2 eV (0.87 on average) were 58% off, and 86% had the right sign. So rev-vdW-DF2 missed our pass mark (0.2 eV and 25%, with differences under 50% off and 85% right in sign). RPBE met it. Trends between faces are barely tested. No measured case had a halogen, a precursor or a large ligand, or was on Mo or a silicide.", "That check is of clean faces. Among spectators only two values were checked, water's binding among O on Ru and CO's barrier to burning among O on Rh (with 0.44 of a layer, against the measured 0.5), and the mean absolute error was 0.18 eV (20% of the mean size) in rev-vdW-DF2, 0.33 (37%) in r²SCAN+rVV10, 0.18 (21%) in optB88-vdW and 0.27 (30%) in RPBE. These are too few for a pass.", "A lower arrangement may exist. A fragment that is no step's reactant has seldom had such a start.", "Of 161 random states and tops on covered faces, a search twice as long from another seed found one lower by over 0.1 eV for 29 (18%), by 1.12 eV at most, and only a higher one for 25. It found one for 1 of the 2 that had none.", "In 14 random cases with no spin in the narrower cells, VASP's r²SCAN+rVV10 gave the saddles' heights over their two ends within 0.008 eV of this program's on average (1.0% of their mean size), and 0.04 eV at worst."], "outcome": "The top is a saddle that was converged on DFT's forces, with a negative curvature along its mode. DFT relaxations from its two sides gave the structures before and after it. Those could stop at 0.05 eV/Å, so either may be a shelf and no true minimum. It's the highest point of a path of several stages, not all of which DFT followed.", "top_above_the_reactants_eV": {"covered": {"rev-vdW-DF2": 1.4, "r²SCAN+rVV10": 1.32, "optB88-vdW": 1.53, "RPBE": 1.59, "range": "0.27 eV, 18% of their mean size (0.21 eV without RPBE)"}, "clean": {"rev-vdW-DF2": 0.21, "r²SCAN+rVV10": 0.01, "optB88-vdW": 0.33, "RPBE": 0.38}}, "top_above_the_free_molecule_eV": {"covered": {"rev-vdW-DF2": 1.34, "r²SCAN+rVV10": 1.28, "optB88-vdW": 1.45, "RPBE": 1.6, "range": "0.32 eV, 23% of their mean size (0.17 eV without RPBE)", "signs": "agree"}, "clean": {"rev-vdW-DF2": 0.17, "r²SCAN+rVV10": -0.03, "optB88-vdW": 0.28, "RPBE": 0.39}}, "top_above_the_products_eV": {"covered": {"rev-vdW-DF2": 1.52, "r²SCAN+rVV10": 1.66, "optB88-vdW": 1.51, "RPBE": 1.53, "range": "0.15 eV, 10% of their mean size (0.15 eV without RPBE)"}, "clean": {"rev-vdW-DF2": 0.78, "r²SCAN+rVV10": 0.87, "optB88-vdW": 0.78, "RPBE": 0.74}}, "reaction_energy_eV": {"covered": {"rev-vdW-DF2": -0.12, "r²SCAN+rVV10": -0.34, "optB88-vdW": 0.02, "RPBE": 0.06, "range": "0.40 eV, 296% of their mean size (0.36 eV without RPBE)", "signs": "differ, but only by RPBE's"}, "clean": {"rev-vdW-DF2": -0.57, "r²SCAN+rVV10": -0.86, "optB88-vdW": -0.44, "RPBE": -0.36}}, "rise_of_the_top_from_the_clean_face_eV": {"rev-vdW-DF2": 1.17, "r²SCAN+rVV10": 1.3, "optB88-vdW": 1.17, "RPBE": 1.21, "range": "0.13 eV, 11% of their mean size (0.13 eV without RPBE)", "signs": "agree"}, "rates": {"about": "By transition-state theory, at kT/h over the highest in free energy of the top and the two sides, with no tunnelling, diffusion or count of equivalent paths. Where two fragments meet, a constant is per site, and is to be multiplied by both coverages. The adsorbate's atoms vibrate harmonically on a rigid slab, with imaginary modes and those under 50 cm⁻¹ raised to that, which understates the entropy of what is loosely bound. They leave out the layer's own vibrations and the entropy of its arrangements.", "°C": [200, 300, 400], "forward": {"rev-vdW-DF2_zero_point_change_to_the_top_eV": -0.01, "rev-vdW-DF2_prefactor_over_the_top_at_300_°C_per_s": "4.6e+10", "log10_rate_constant_per_s": {"rev-vdW-DF2": [-4.0, -1.6, 0.2], "r²SCAN+rVV10": [-3.2, -0.9, 0.8], "optB88-vdW": [-5.4, -2.7, -0.8], "RPBE": [-6.0, -3.2, -1.2], "range": [2.8, 2.3, 2.0], "range_without_RPBE": [2.2, 1.8, 1.6]}}, "backward": {"rev-vdW-DF2_zero_point_change_to_the_top_eV": 0.0, "rev-vdW-DF2_prefactor_over_the_top_at_300_°C_per_s": "8.8e+12", "log10_rate_constant_per_s": {"rev-vdW-DF2": [-3.3, -0.4, 1.6], "r²SCAN+rVV10": [-4.8, -1.7, 0.5], "optB88-vdW": [-3.2, -0.3, 1.7], "RPBE": [-3.4, -0.5, 1.5], "range": [1.6, 1.4, 1.2], "range_without_RPBE": [1.6, 1.4, 1.2]}}, "from_the_gas": {"about": "Of an ideal gas that is trapped at every collision, and then either leaves or takes this step, on 15 sites a nm². It assumes a free way to where the path begins, which may be a ready hole in the layer, so the real chance may be orders of magnitude lower.", "collisions_per_site_and_s_at_10_Pa": [57000.0, 52000.0, 48000.0], "log10_chance_per_collision_if_the_way_in_is_free": {"rev-vdW-DF2": [-15.7, -13.2, -11.4], "r²SCAN+rVV10": [-15.0, -12.6, -10.9], "optB88-vdW": [-16.9, -14.2, -12.2], "RPBE": [-18.5, -15.5, -13.4], "range": [3.5, 2.9, 2.5], "range_without_RPBE": [1.9, 1.6, 1.3]}}}, "in_rev-vdW-DF2": {"apart": {"H2*": "it lies clear of the slab", "H*": "H to 2 Ni"}, "along_the_path": {"before": {"eV_against_the_top_on_the_structures_mesh": -0.13, "parting_H1–H2_Å": 0.86, "bonded": "H to 1 Ni (×2)"}, "top": {"eV_against_the_top_on_the_structures_mesh": 0.0, "parting_H1–H2_Å": 1.27, "bonded": "H to 1 Ni (×2)"}, "after": {"eV_against_the_top_on_the_structures_mesh": -0.26, "parting_H1–H2_Å": 2.2, "bonded": "H to 1 Al and 1 Ni (×2)"}}, "at_the_top": {"bonds_to_the_slab_Å": {"H1–Ni(s)": [1.51], "H2–Ni(s)": [1.51]}, "bader_charge_e": -0.29, "bader_charges_e": {"H1": -0.14, "H2": -0.15}, "work_function_eV": {"the_layer_alone": 4.16, "with_it": 4.29}, "wavenumbers_cm-1": "902i 275 398 412 1744 1837", "to_the_nearest_spectators_Å": ["H1–Al(l) 3.60", "H2–Al(l) 3.66", "H1–Al(l) 3.70"], "structure_Å": "H1 0.00 0.00 1.27; H2 0.96 -0.83 1.26; Ni(s) 0.48 -0.40 -0.11; Al(l) -3.50 0.62 1.80; Al(l) -1.57 -3.43 1.73; Al(l) 2.50 2.68 1.80"}}, "run_times": ["a search for a fragment's layers with the learned potential PET-MAD (119 atoms): 1,716 s on 16 vCPUs (AMD EPYC).", "anneals by molecular dynamics, and relaxations with a learned potential, and not DFT (99 atoms): 144 s on one shared H100.", "relaxations with a learned potential, and not DFT (99 atoms): 2 s on one shared H100.", "rev-vdW-DF2 relaxation of a slab in our DFT code, 4 runs (99 atoms): 70 to 309 s each on 16 vCPUs (AMD EPYC, Intel Xeon).", "rev-vdW-DF2 single point on a slab in our DFT code, with a search for lower electronic states, 3 runs (99 to 101 atoms): 36 to 203 s each on 16 vCPUs (AMD EPYC, Intel Xeon).", "a search for a fragment's poses with the learned potential PET-MAD (66 atoms): 73 s on 16 vCPUs (AMD EPYC).", "a search for a step's saddles with the learned potential PET-MAD, 2 runs (66 to 101 atoms): 1,000 to 4,549 s each on 16 vCPUs (AMD EPYC).", "a search for a fragment's poses among spectators with the learned potential PET-MAD (101 atoms): 374 s on 16 vCPUs (AMD EPYC).", "rev-vdW-DF2 search for a saddle and its ends in our DFT code, with the learned potential PET-MAD choosing the steps (101 atoms): 1,269 s on 16 vCPUs (AMD EPYC).", "r²SCAN+rVV10 single point on a slab in our DFT code, with a search for lower electronic states, 2 runs (99 to 101 atoms): 129 to 299 s each on 16 vCPUs (AMD EPYC, Intel Xeon).", "optB88-vdW single point on a slab in our DFT code, with a search for lower electronic states, 2 runs (99 to 101 atoms): 33 to 37 s each on 16 vCPUs (AMD EPYC).", "RPBE single point on a slab in our DFT code, with a search for lower electronic states, 2 runs (99 to 101 atoms): 22 to 25 s each on 16 vCPUs (AMD EPYC).", "rev-vdW-DF2 force constants of an adsorbate by finite differences in our DFT code (101 atoms): 159 s on 16 vCPUs (AMD EPYC)."]}